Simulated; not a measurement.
{"formula": "Ba6AsS2I3", "space_group": "C2/m", "property": "relaxed structure and formation energy", "method": {"name": "r²SCAN+rVV10", "program": "dft"}, "notes": ["A learned potential took the relaxation's first steps, and DFT finished it. No distortion of lower symmetry was looked for, except any that an order of spins or orbitals brings, so the crystal may be unstable against one.", "The values with spin–orbit coupling rest on a further run, with no atom moved. All the others leave it out.", "The hull is built from a list of measured and predicted phases of these elements, in the same method. Most of those were relaxed by a learned potential and then loosely by DFT, which in a few left the potential's cell as it was.", "The states at the Fermi level are averaged over about 0.1 eV.", "A label such as Ba1 counts that element's sites, in the structure's order.", "Our list of phases has no other structure of this formula, so none was compared."], "structure": {"cell": {"a": 8.058, "b": 13.961, "c": 8.519, "beta": 108.31}, "sites": [["Ba", "4i", 0.2671, 0, 0.7915], ["Ba", "8j", 0.2382, 0.1682, 0.2095], ["As", "2a", 0, 0, 0], ["S", "4g", 0, 0.3329, 0], ["I", "2d", 0, 0.5, 0.5], ["I", "4h", 0, 0.165, 0.5]], "relaxed_in": "r²SCAN+rVV10", "before_relaxation": {"source": "a calculated one from the Alexandria database", "space_group": "C2/m", "cell": {"a": 8.149, "b": 14.104, "c": 8.68, "beta": 108.22}, "sites": [["Ba", "4i", 0.2675, 0, 0.7937], ["Ba", "8j", 0.237, 0.1681, 0.2066], ["As", "2a", 0, 0, 0], ["S", "4g", 0, 0.3333, 0], ["I", "2d", 0, 0.5, 0.5], ["I", "4h", 0, 0.1653, 0.5]]}}, "values": {"formation_energy_eV_per_atom": -1.96, "energy_above_hull_meV_per_atom": 0, "cohesive_energy_eV_per_atom": 4.2, "band_gap_eV": 0.0, "states_at_fermi_level_per_eV_per_atom": 0.41, "unenhanced_sommerfeld_coefficient_mJ_per_K2_per_mol_of_atoms": 0.96, "density_g_per_cm3": 4.9, "volume_Å3_per_atom": 37.91, "magnetic_order": "none", "formation_energy_with_spin_orbit_eV_per_atom": -1.954, "band_gap_with_spin_orbit_eV": 0.0, "states_at_fermi_level_with_spin_orbit_per_eV_per_atom": 0.41, "dimensions_of_bonding": 3, "is_polar": false, "nearest_neighbours_Å": {"Ba–S": 3.16, "Ba–As": 3.19, "Ba–I": 3.55}, "neighbours": {"Ba1": "2 S at 3.17 Å, 1 As at 3.19 Å and 3 I (1 at 3.55 and 2 at 3.57 Å) [BaS₂AsI₃ octahedron, angles 80 to 95°]", "Ba2": "2 S at 3.16 Å, 1 As at 3.20 Å and 3 I (1 at 3.57 and 2 at 3.58 Å) [BaS₂AsI₃ octahedron, angles 81 to 95°]", "As": "6 Ba (2 at 3.19 and 4 at 3.20 Å)", "S": "6 Ba (4 at 3.16 and 2 at 3.17 Å)", "I1": "6 Ba (2 at 3.55 and 4 at 3.58 Å)", "I2": "6 Ba (4 at 3.57 and 2 at 3.58 Å)"}, "lowest_mixture_of_other_formulas": [{"formula": "Ba2SI", "space_group": "R-3m", "share_of_atoms": 0.5, "formation_energy_eV_per_atom": -2.049, "structure_is_from": "Alexandria"}, {"formula": "Ba6As2SI3", "space_group": "C2/m", "share_of_atoms": 0.5, "formation_energy_eV_per_atom": -1.865, "structure_is_from": "Alexandria"}], "energy_above_that_mixture_meV_per_atom": -3}, "notes_on_the_results": {"notes": ["Through its 1 As, 2 S and 3 I, each Ba shares edges with 12 Ba, and corners with 6 Ba (Ba–S/As/I–Ba 179 to 180°).", "The formation energy is relative to bcc Ba, grey As, orthorhombic S₈ and solid I₂.", "The relaxed crystal is itself among the listed phases, one from Alexandria.", "No moments survive from a start with parallel spins."], "on_the_method": {"known_error": "On compounds with a large volume per atom in our tests, it missed measured formation enthalpies by 0.06 eV per atom and volumes by 1.7% on average. Its competing phases and elements may have used any of our builds. Put on one zero, their energies agreed within 0.13 meV per atom in nine of ten, but about one magnetic run in fifty ended in another state."}}, "run_times": {"relaxation_and_ground_state": ["The learned potential PET-MAD, first guess at the structure, which DFT may not use (12 atoms): 15 s on 4 vCPUs (AMD EPYC).", "r²SCAN+rVV10 single point (12 atoms, 3×3×3 k-mesh, spin-polarised): 33 s on 4 vCPUs (Intel Xeon).", "r²SCAN+rVV10 single point, 2 runs (12 atoms, 80 k-points, light settings): 13 s and 21 s (spin-polarised) on 16 vCPUs (Intel Xeon).", "r²SCAN+rVV10 relaxation, 2 runs (12 atoms): 23 s (200 k-points, 3 steps) and 28 s (100 k-points, 6 steps) on 16 vCPUs.", "r²SCAN+rVV10 single point with band energies (12 atoms, 108 k-points, bands at 150 k-points): 24 s on 16 vCPUs (AMD EPYC).", "r²SCAN+rVV10 single point with density of states (12 atoms, 45 k-points, 360-point k-mesh for the density of states): 15 s on 16 vCPUs (AMD EPYC).", "r²SCAN+rVV10+SOC single point with density of states (12 atoms, 45 k-points, 360-point k-mesh for the density of states): 2.8 min on 16 vCPUs (Intel Xeon).", "Together these used 82 vCPU-minutes."]}}